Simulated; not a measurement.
{"formula": "AgSO3F", "space_group": "P2_1", "property": "point defect", "of": {"defect": "F vacancy", "site": ["F", "2a", 0.2396, 0.7582, 0.6177]}, "method": {"name": "DD-RSH-CAM supercell at one k-point, with the atoms held where r²SCAN left them after a search in PBEsol, and corrected for its size", "program": "VASP 6.6.1, with our DFT code for the band gap and the permittivities, and pydefect 0.10.1 for the correction", "known_error": "Seven anion vacancies' levels were 0.2 eV from measured ones on average."}, "notes": ["VASP then ran DD-RSH-CAM on four of the defect's structures and on the perfect cell, with the atoms held. Those are the states that were stable in r²SCAN or might become so, and the hybrid hasn't tested any other charge. The valence-band top is the perfect cell's highest level, moved by r²SCAN's step from its k-point to the true top, and the gap of 7.4 eV is DD-RSH-CAM's by our DFT code. DD-RSH-CAM's share of exact exchange falls from 100% at short range to 38% at long range, which is the inverse of the crystal's electronic permittivity, and is half way between at 0.3 Å.", "Only the nearest neighbours are listed, so longer bonds may be left out.", "In our tests on nine oxides of Zn, Cd or main-group metals, DD-RSH-CAM's gap was always wider than the measured one, by 0.7 eV on average. So this gap may be too wide, and levels may lie nearer one edge or both than is given.", "The remaining notes are on the crystal's structure and ground state.", "r²SCAN puts Cu's and Ag's filled d levels too high, so such a compound's gap is typically 0.8 to 1.5 eV too narrow, and can close."], "caution": "Some of these results are doubtful; see the notes after them.", "values": {"host_band_gap_eV": 7.38, "stable_charges": [1, -1], "further_charges_may_be_stable": true, "transition_levels": [{"charges": "+1/-1", "above_valence_band_eV": 3.91, "below_conduction_band_eV": 3.46}]}, "structure": {"cell": {"a": 5.402, "b": 8.205, "c": 7.57, "beta": 94.94}, "sites": [["Ag", "2a", 0.2074, 0, 0.1942], ["Ag", "2a", 0.2076, 0.5253, 0.2227], ["S", "2a", 0.2742, 0.2844, 0.6511], ["S", "2a", 0.3231, 0.7619, 0.8228], ["O", "2a", 0.0593, 0.2676, 0.7523], ["O", "2a", 0.2156, 0.6151, 0.8896], ["O", "2a", 0.2201, 0.9144, 0.8791], ["O", "2a", 0.2632, 0.4164, 0.5261], ["O", "2a", 0.4067, 0.2599, 0.1705], ["O", "2a", 0.488, 0.7646, 0.2457], ["F", "2a", 0.2396, 0.7582, 0.6177], ["F", "2a", 0.2587, 0.1233, 0.5315]], "relaxed_in": "r²SCAN", "starting_structure": "a calculated one from the Materials Project"}, "ground_state": {"method": "r²SCAN", "program": "our DFT code", "energy_above_hull_meV_per_atom": 0, "magnetic_order": "none"}, "notes_on_the_results": {"notes": ["Charges from +1 to −1 were calculated, in a supercell of 72 atoms whose images lie 9.7 Å apart. There, at one mean-value k-point, away from Γ, VASP relaxed eight defect structures with PBEsol, and then, with r²SCAN, the best at each charge that the defect held. A relaxation stops, often at its first step in the second functional, once it is predicted to gain under 4 meV more in the first or 8 meV in the second, and that gain is counted. One that runs out of steps may have up to 50 meV left. The size correction (after Kumagai and Oba) uses a static permittivity of 5.6 to 6.3 by axis. Of two sites it is on the one that is lowest at a charge of +1, by 0.06 eV in PBEsol. Its other charges were started only there, and on another site its levels may differ.", "As the Fermi level rises through the gap, the defect's charge goes from +1 to −1. (+1/−1) lies 3.91 eV above the valence-band top and 3.46 eV below the conduction-band bottom. It takes more than one electron at once, but there the charge 0 lies 0.05 eV higher, so near that a negative U isn't shown.", "Counting from the valence-band top, the study from r²SCAN's energies, in HSE06's gap of 4.4 eV, has (+1/0) unsettled at 1.16 eV; (0/−1) at 2.03 eV. That puts (0/−1) 2.37 eV below HSE06's conduction-band bottom. That study's energy at a charge of 0 isn't plain r²SCAN's, whose self-interaction tends to spread a carrier. The trapped hole's energy is taken from its orbital, as calculated in the same structure without that carrier.", "At a charge of +1, one S atom nearby moves 1.0 Å away from the site, and then has 3 O at 1.43 Å. At a charge of −1, one O atom nearby moves 1.6 Å towards the site, and then has 1 S at 1.50 Å.", "At a charge of −1, DD-RSH-CAM leaves a force of 3.5 eV/Å, net of any in the perfect cell, on an atom, so that state might gain up to some tenths of an eV by relaxing. With self-interaction taken out, the study in r²SCAN traps a hole 2.03 eV from the valence-band top, at a charge of 0. Methods can differ by half an eV or more on such a carrier, even on one structure."]}, "run_times": {"this_property": ["Our DFT code, r²SCAN DFPT permittivity and Born charges with their ground state (24 atoms, 36 k-points, further k-points of its own for the field's response): 67 s on 16 vCPUs (Intel Xeon).", "Our DFT code, RPA@r²SCAN dielectric matrix at one q-point with its ground state (24 atoms, 2 k-points, 1,395 empty bands, 150 eV screening cutoff): 27 s on 16 vCPUs (AMD EPYC).", "Our DFT code, DD-RSH-CAM single point (24 atoms, 36 k-points): 2.6 min on 16 vCPUs (Intel Xeon).", "Our DFT code, DD-RSH-CAM's screened stand-in single point with band energies (24 atoms, 36 k-points, bands at 1 k-point): 4.6 min on 16 vCPUs (Intel Xeon).", "Our DFT code, r²SCAN single point (24 atoms, 36 k-points): 24 s on 4 vCPUs (Intel Xeon 6975P-C).", "Our DFT code, HSE06 single point with band energies (24 atoms, 36 k-points, bands at 1 k-point): 2.5 min on 16 vCPUs (AMD EPYC).", "Our DFT code, r²SCAN single point with band energies (24 atoms, 60 k-points, bands at 4 k-points): 18 s on 4 vCPUs (AMD EPYC 9R45).", "Our DFT code, r²SCAN DFPT Γ-point phonons, permittivity and Born charges with their ground state (24 atoms, 36 k-points, further k-points of its own for the field's response): 7 s on one H100 GPU.", "pydefect, finite-size charge corrections, 13 runs: 2 to 3 s each on 4 vCPUs, summing to 30 s.", "Its runs, timed or not, include those on the perfect crystal, and the semilocal search for the defect's structures."]}}